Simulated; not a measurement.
{"formula": "MgMnO3", "space_group": "R-3", "property": "relaxed structure and formation energy", "method": {"name": "r²SCAN+U (U = 1.7 eV on Mn)", "program": "dft", "known_error": "On oxides and halides with a U in our tests, it missed measured formation enthalpies by 0.03 eV per atom and volumes by 1% on average. Its competing phases and elements may have used one too. Put on one zero, their energies agreed within 0.13 meV per atom in nine of ten, but about one magnetic run in fifty ended in another state."}, "notes": ["A learned potential took the relaxation's first steps, and DFT finished it. No distortion of lower symmetry was looked for, except any that an order of spins or orbitals brings, so the crystal may be unstable against one.", "The hull is built from a list of measured and predicted phases of these elements, in the same method. Most of those were relaxed by a learned potential and then loosely by DFT, which in a few left the potential's cell as it was.", "The energies of the metals with a U, and of O₂, F₂ and Cl₂, each have a shift that is fitted to measured formation enthalpies.", "The formation energy is relative to hcp Mg, Mn's fitted energy and O₂'s fitted energy.", "The relaxed crystal is itself among the listed phases, one from the Materials Project.", "In our tests on oxides, the gap in r²SCAN with a U missed measured ones by 0.5 eV on average, and was about as often too wide as too narrow.", "r²SCAN+U can choose the wrong magnetic order, or give one to a crystal that really has none."], "values": {"formation_energy_eV_per_atom": -2.39, "energy_above_hull_meV_per_atom": 0, "band_gap_eV": 2.6, "gap_is_direct": false, "least_direct_gap_eV": 2.7, "density_g_per_cm3": 4.37, "volume_Å3_per_atom": 9.67, "magnetic_order": "ferromagnetic", "kind_of_order_is_decided_in_this_method": true, "net_moment_μB_per_formula_unit": 3.0, "dimensions_of_bonding": 3, "is_polar": false, "nearest_neighbours_Å": {"Mn–O": 1.9, "Mg–O": 2.01}, "neighbours": {"Mg": "6 O (3 at 2.01 and 3 at 2.18 Å) [MgO₆ octahedron, angles 73 to 103°]", "Mn": "6 O (3 at 1.90 and 3 at 1.91 Å) [MnO₆ octahedron, angles 83 to 97°]", "O": "2 Mn at 1.90 and 1.91 Å and 2 Mg at 2.01 and 2.18 Å"}, "shortest_distances_of_other_pairs_Å": {"Mg–Mn": 2.76, "Mn–Mn": 2.86, "Mg–Mg": 2.94}, "lowest_mixture_of_other_formulas": [{"formula": "Mg2Mn3O8", "space_group": "R-3m", "share_of_atoms": 0.65, "formation_energy_eV_per_atom": -2.27, "structure_is_by_analogy": true}, {"formula": "Mg2MnO4", "space_group": "P4_122", "share_of_atoms": 0.35, "formation_energy_eV_per_atom": -2.598, "structure_is_by_analogy": true}], "energy_above_that_mixture_meV_per_atom": -5}, "structure": {"cell": {"a": 4.943, "c": 13.712}, "sites": [["Mg", "6c", 0, 0, 0.1407], ["Mn", "6c", 0, 0, 0.342], ["O", "18f", 0.0182, 0.3753, 0.9222]], "relaxed_in": "r²SCAN+U (U = 1.7 eV on Mn)", "before_relaxation": {"source": "a calculated one from the Materials Project", "space_group": "R-3", "cell": {"a": 4.934, "c": 13.696}, "sites": [["Mg", "6c", 0, 0, 0.1407], ["Mn", "6c", 0, 0, 0.3421], ["O", "18f", 0.0175, 0.3753, 0.9222]]}}, "notes_on_the_results": {"notes": ["Through its 6 O, Mg shares a face with 1 Mn, edges with 3 Mg, and corners with 9 Mn. Through its 6 O, Mn shares a face with 1 Mg, edges with 3 Mn, and corners with 9 Mg.", "Learned potentials relaxed some other structures of this formula and put them higher, and DFT didn't calculate them, so one may still be lower. The nearest are in space groups Pnma and C222_1, and are estimated to lie about 55 and 160 meV per atom higher.", "Occupations of the d shells' natural orbitals, out of 1 for each spin, with U = 1.7 eV on Mn: Mn, majority 0.99 × 3, 0.49 × 2 and minority 0.32 × 2, 0.12 × 3.", "The band gap is indirect, from the zone-boundary point k = (0.5, 0, 0.5) to a point near k = (0.71, −0.35, 0.03). Both edges of the gap belong to the majority spin. The least direct gap within one spin lies at a point near k = (0.36, 0.2, 0.89). Here k is in the reciprocal axes of the conventional cell."]}, "run_times": {"relaxation_and_ground_state": ["r²SCAN+U single point, 13 runs (spin-polarised): from 5 s (10 atoms, 4×4×4 k-mesh, light settings) to 25 s (20 atoms, 256 k-points) on 4 vCPUs, summing to 2.3 min.", "r²SCAN+U single point (40 atoms, 128 k-points, spin-polarised): 82 s on 16 vCPUs (AMD EPYC).", "r²SCAN+U relaxation (10 atoms, 98 k-points, spin-polarised, 6 steps): 19 s on 4 vCPUs (Intel Xeon Platinum 8259CL).", "r²SCAN+U single point (10 atoms, 4×4×4 k-mesh, light settings): 6 s on 4 vCPUs (Intel Xeon Platinum 8259CL).", "r²SCAN+U single point with band energies, 2 runs (10 atoms, 8×8×8 k-mesh, spin-polarised): 45 s (bands at 66 k-points) and 50 s (bands at 141 k-points) on 4 vCPUs (Intel Xeon Platinum 8259CL).", "Together these used 39 vCPU-minutes."]}}